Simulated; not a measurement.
{"formula": "NaBr", "space_group": "Fm-3m", "property": "the elastic constants, and the bulk, shear and Young's moduli", "method": {"name": "small strains, starting from the crystal as relaxed in revTPSS", "program": "VASP 6.6.1", "run_in": "revTPSS", "as_run": ["VASP strained the relaxed crystal, in revTPSS."], "in_general": "The cell is strained slightly along each independent direction, its atoms are relaxed, and the elastic constants are read from the stresses, in the ground state's own method and magnetic order. The moduli are Hill's means for a dense polycrystal at 0 K. They say how a perfect crystal gives at first, and nothing of when it yields or breaks. Our DFT code, VASP or ABINIT gives the forces and stresses, and our own scripts fit the constants to them. Outside our DFT code they also relax the atoms, and they correct VASP's stress for its cutoff."}, "notes": ["VASP strained the relaxed crystal, in revTPSS."], "values": {"bulk_modulus_in_GPa": 19, "shear_modulus_in_GPa": 12, "Young's_modulus_in_GPa": 30}, "structure": {"cell": {"a": 5.996}, "sites": [["Na", "4a", 0, 0, 0], ["Br", "4b", 0.5, 0.5, 0.5]], "relaxed_in": "revTPSS", "starting_structure": "a measured one from the Crystallography Open Database"}, "notes_on_the_results": {"notes": ["Elastic constants in GPa (atoms relaxed under strains of about 1%): C₁₁ = 41.8, C₁₂ = 8.2, C₄₄ = 9.7.", "A polycrystal, by Hill's mean: bulk modulus 19.4 GPa, shear modulus 12.1 GPa, Young's modulus 30.0 GPa, Poisson's ratio 0.24."]}, "run_times": {"this_calculation": ["The learned potential PET-OMat, finite-difference Hessian to precondition DFT's relaxation, 2 runs (2 atoms): 1 s each on 4 vCPUs (AMD EPYC).", "VASP, revTPSS relaxation in a fixed cell for the elastic constants, 2 runs (2 atoms, 7×7×7 k-mesh, 1 step): 39 to 64 s each on 4 vCPUs.", "Together these used 7.0 vCPU-minutes."]}}